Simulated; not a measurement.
{"formula": "Ba2Mn3As2O2", "space_group": "I4/mmm", "property": "magnetic moments under pressure", "method": {"name": "r²SCAN, from cells of slightly less and more volume with the shape and atoms relaxed, at 0 K", "program": "dft", "known_error": "In our tests of r²SCAN on three strongly magnetic metals, the net moment's fall with pressure was within 12% of the measured one in two of them, but three times too small in YFe₂, and in 29 crystals whose d ln m/d ln V was 1 or more, another meta-GGA found no magnetic order in half, and typically differed by a factor of two in the rest."}, "notes": ["r²SCAN can give V, Cr or Mn moments that are too large, or that the real metal lacks, and may then make it far too soft. In one test, on ten metals in which a third or more of the atoms were of those elements and had at least 1 μB, three bulk moduli were 24 to 43% below the measured ones, and the rest within 18%.", "The remaining notes are on the crystal's structure and ground state.", "r²SCAN can give a metal moments that are too large, or that the real one lacks, and can choose the wrong order.", "r²SCAN's large moments on Mn made several metals' volumes over 5% too large in our tests."], "caution": "The crystal's structure or ground state is in some doubt; see the notes after the results.", "values": {"log_moment_slope_with_log_volume": 0.24, "hydrostatic_bulk_modulus_GPa": 63.2}, "structure": {"cell": {"a": 4.213, "c": 19.961}, "sites": [["Ba", "4e", 0, 0, 0.411], ["Mn", "2a", 0, 0, 0], ["Mn", "4d", 0, 0.5, 0.25], ["As", "4e", 0, 0, 0.1766], ["O", "4c", 0, 0.5, 0]], "relaxed_in": "r²SCAN", "starting_structure": "a calculated one from the Materials Project"}, "ground_state": {"method": "r²SCAN", "program": "dft", "energy_above_hull_meV_per_atom": 0, "magnetic_order": "antiferromagnetic"}, "notes_on_the_results": {"notes": ["With 2% less and more volume (steps of 0.02 in ln V), and the shape and atoms relaxed, in the same magnetic order, the pressure changes by +1.34 and −1.18 GPa, which is a bulk modulus of 63.2 GPa. Each 1% of volume changes a by 0.23% and c by 0.54%.", "The integral of the spin density's size, which is 1.52 μB per atom, changes by −0.45% when squeezed and by +0.50% when stretched, so d ln m/d ln V is 0.24.", "The remaining notes are on the crystal's structure and ground state.", "In its magnetic order, a distortion shifts atoms by up to 0.01 Å, which is averaged out in the structure that is given."]}, "run_times": {"this_property": ["r²SCAN relaxation in a fixed cell, 8 runs (18 atoms, 252 k-points, spin-polarised): from 28 s to 40 s (both of those: 3 steps) on 16 vCPUs (AMD EPYC), summing to 4.8 min."]}}